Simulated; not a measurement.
{"material": "amorphous SiO₂/largely crystalline HfO₂ with an oxide layer of Y, at 3.6×10¹⁴ cations/cm²", "family": "thinner and thicker dipole layers between amorphous silica and largely crystalline hafnia", "design": {"dopant": "Y", "codopant": null, "share": 50, "cations": 4}, "added_cations_1e14_per_cm2": {"Y": 3.63}, "method": "Learned potentials made this structure. NEP89 quenched the two films, and PET-MAD relaxed them, and then, with every mass set to 25 u, melted the middle of the stack at 5000 K, held it at 3200 K for 4.5 ps, cooled it to 1400 K in 9 ps and then to 100 K, and relaxed it. r²SCAN at 500 eV (PAW, Γ point, dipole correction) then relaxed it for up to 12 steps, towards 0.12 eV/Å. Atoms tagged 0 stayed where the potentials put them, and those tagged 2 moved as one body. The undoped stacks' and crystalline oxides' values were calculated beforehand in the DFT code, with the same PAW files. A threshold shift is the vacuum step of a blank, which is the same stack with a layer of HfO₂, less this stack's. The blank's layer has as many cations as this one. What HSE06 adds to the blank is taken from a blank with eight. No cell was tested for whether bonds still join the silica to the hafnia.", "check_against_measurements": "At this dose the method failed its check. With La, Al and Y, mean shifts from the blank were 0.165 V off, where predicting no shift gives 0.166, though the three came out in the measured order. From the stack with no layer, which wasn't the check's zero, they were 0.05 V off. The measured values were interpolated or scaled from other doses, and the other elements and quantities are unchecked at this one. Measured with Y alone, in other stacks: −0.14 V for 0.1 nm of its oxide, and −0.22 V for 0.7 nm (Zheng et al., IEEE Transactions on Electron Devices, 2022).", "limits": "There is no silicon channel, gate metal or fixed charge, and the layer was put at the interface by hand. The potentials have no explicit long-range electrostatics. PET-MAD's energies favour large dipoles more than r²SCAN's do, so it probably exaggerates differences between layers. The slab's free faces can set its gap. The melt's height is fixed by an assumed volume for each oxide, which the added thickness mostly repeats.", "note": "This is one small glass. Its step scatters from glass to glass by 0.6 to 1.2 V, depending on the layer, so only the mean of many is a prediction. A state's shares are as the DFT code divides it among the atoms, and another division would give other shares.", "zero_of_the_shifts": "The blank only adds HfO₂ to HfO₂, which should shift nothing, yet its vacuum step lies 0.21 ± 0.05 V from that of the stack with no layer, for an unknown cause. So the zero of these shifts is unsure by about that much, and those from the blank were mostly more negative than the measured ones. This layer's mean shift is negative from the blank and positive from the stack with no layer, so the calculation doesn't show which way it moves a threshold.", "threshold_shift_of_all_cells_V": {"mean": -0.165, "standard_error": 0.071, "cells": 128, "mean_from_the_stack_with_no_layer": 0.048}, "r2SCAN": {"vacuum_step_hafnia_less_silica_eV": -1.529, "slab_gap_eV": 3.588, "highest_filled_state_shares": {"O": 0.95, "Si": 0.0, "Hf": 0.05, "Y": 0.0}, "lowest_empty_state_shares": {"O": 0.41, "Si": 0.0, "Hf": 0.59, "Y": 0.0}, "threshold_shift_V": 0.082, "largest_force_left_eV_per_angstrom": 0.202, "dopants": {"Y": {"effective_coordination_number": 4.3, "oxygen_bond_angstrom": 2.201, "share_of_its_oxygens_on_Si": 0.35, "share_of_its_oxygens_on_Hf": 0.65}}, "Si_O_Si_bridges": 45, "oxygens_on_one_Si": 6, "O_O_bonds": 0}, "structure_from_the_learned_potentials": {"cell_angstrom": [10.5, 10.5, 28.0], "elements": "O Si O O O O Si O O O Si O O Si O O Si Si Si O O Si O O O Si Si O Si O O O Si O O Si Si O O Si O Si O Si O O O O Si Si O O Si O O Si O O Si O O O O O O O Si O O O Si O O O Hf O O O O O Hf O O Hf O O Hf O O O Hf O O O Hf O O O Hf O Hf O O O O O O O O O O O Hf O O Hf Hf Hf O O Hf O O Hf Hf Hf Hf Hf Hf Hf O O O Hf Hf Hf O O O O O O Hf O O O O Y O O Y Y O Y", "tags": "0100100010110011011101001011001101001001100010000001001000010111011011111122122211121122122121122121112221121222221121222221212221111111211112121111111111", "positions_angstrom": [[7.891, 5.193, 6.451], [9.276, 1.848, 10.632], [6.822, 0.282, 8.181], [1.609, 0.13, 8.132], [1.963, 1.477, 10.36], [0.536, 1.276, 6.01], [8.693, 3.921, 7.115], [8.406, 7.182, 8.152], [3.872, 1.333, 12.298], [0.491, 7.145, 8.045], [8.926, 4.638, 10.212], [7.816, 1.846, 9.965], [2.058, 3.404, 5.501], [9.74, 7.282, 9.091], [9.85, 5.933, 10.03], [7.018, 8.89, 10.084], [4.563, 2.6, 8.39], [4.141, 9.184, 11.066], [3.209, 5.064, 11.674], [7.414, 4.663, 10.859], [5.439, 8.671, 7.884], [9.532, 7.82, 12.036], [3.94, 5.146, 5.363], [1.858, 6.798, 5.772], [2.923, 5.513, 10.118], [4.308, 0.776, 6.061], [6.037, 5.53, 10.911], [0.066, 8.176, 13.209], [6.03, 9.64, 9.035], [7.02, 7.79, 5.978], [2.887, 9.533, 12.006], [1.546, 1.004, 13.295], [7.302, 1.797, 8.447], [9.76, 8.268, 10.437], [4.41, 7.724, 5.617], [0.564, 7.515, 6.448], [6.766, 8.414, 11.62], [9.622, 7.086, 5.821], [4.414, 2.258, 5.312], [3.154, 2.242, 11.156], [9.289, 0.896, 11.875], [1.221, 1.483, 8.934], [6.127, 2.892, 8.488], [3.434, 6.524, 6.098], [4.858, 4.885, 11.8], [3.928, 3.719, 7.435], [5.436, 10.142, 5.704], [4.317, 1.161, 7.653], [8.194, 6.815, 6.572], [3.628, 3.622, 5.846], [8.135, 2.38, 7.163], [2.618, 6.082, 12.744], [0.884, 2.815, 6.43], [3.536, 6.479, 7.708], [10.165, 1.462, 9.331], [1.424, 10.497, 6.51], [8.848, 4.271, 8.676], [2.868, 0.084, 5.773], [5.616, 8.594, 6.268], [9.592, 3.438, 11.108], [0.703, 9.109, 6.191], [6.55, 6.833, 11.699], [2.576, 3.586, 11.848], [4.785, 10.205, 9.941], [10.112, 3.799, 6.342], [4.111, 2.675, 9.924], [3.907, 6.486, 9.282], [1.507, 2.741, 7.947], [5.445, 5.917, 9.448], [8.12, 8.648, 12.53], [2.939, 0.244, 13.164], [3.846, 7.875, 10.142], [7.096, 4.934, 14.774], [1.899, 6.943, 16.562], [10.116, 0.717, 21.158], [8.368, 10.101, 20.871], [7.922, 6.809, 16.701], [6.616, 9.779, 22.683], [8.367, 7.378, 20.679], [8.364, 2.128, 20.672], [0.08, 4.014, 16.027], [5.06, 0.837, 17.051], [10.184, 6.93, 18.807], [4.865, 8.632, 22.26], [6.73, 6.134, 18.991], [9.988, 3.462, 19.212], [1.364, 8.634, 22.264], [1.364, 4.855, 20.874], [1.135, 4.482, 17.716], [4.865, 10.102, 20.868], [8.365, 3.379, 22.258], [6.674, 1.064, 19.09], [8.366, 4.853, 20.872], [1.927, 4.642, 15.279], [8.269, 7.531, 18.552], [3.116, 2.086, 22.627], [3.12, 7.338, 22.636], [9.13, 6.261, 12.393], [6.615, 5.966, 21.162], [3.437, 3.402, 17.875], [8.679, 4.804, 13.66], [5.39, 9.046, 12.145], [4.863, 4.854, 20.872], [6.612, 7.338, 22.631], [6.614, 2.087, 22.625], [3.571, 8.617, 18.055], [8.296, 1.267, 17.045], [4.861, 7.379, 20.676], [8.72, 4.066, 16.994], [4.863, 2.128, 20.672], [10.112, 2.085, 22.63], [1.365, 10.103, 20.871], [3.115, 0.717, 21.156], [1.362, 7.381, 20.681], [9.921, 5.725, 14.923], [6.925, 5.07, 16.781], [8.367, 8.631, 22.262], [6.824, 10.306, 17.278], [3.114, 9.78, 22.684], [1.362, 2.13, 20.674], [4.864, 3.379, 22.257], [10.117, 9.778, 22.687], [10.112, 7.336, 22.64], [1.555, 7.676, 18.392], [10.115, 5.969, 21.165], [1.19, 2.648, 18.675], [1.363, 3.381, 22.26], [6.617, 0.716, 21.156], [3.114, 5.969, 21.164], [8.304, 2.609, 18.574], [0.644, 2.005, 16.721], [3.068, 6.214, 18.958], [6.391, 8.684, 18.455], [2.927, 5.124, 16.969], [4.928, 7.264, 18.542], [4.844, 2.145, 18.563], [6.614, 4.527, 22.685], [9.822, 10.039, 15.251], [8.742, 9.219, 17.587], [6.432, 3.488, 18.097], [3.031, 1.092, 18.957], [10.114, 4.526, 22.688], [10.094, 0.171, 17.162], [3.113, 4.527, 22.687], [6.824, 9.459, 15.531], [3.333, 10.195, 14.633], [9.656, 3.186, 14.314], [10.105, 1.087, 13.767], [10.197, 0.975, 19.035], [1.158, 9.475, 17.565], [8.482, 8.35, 15.062], [1.408, 6.714, 14.305], [4.921, 5.902, 16.952], [3.139, 10.312, 16.784]]}, "structure_after_r2SCAN": {"cell_angstrom": [10.5, 10.5, 28.0], "elements": "O Si O O O O Si O O O Si O O Si O O Si Si Si O O Si O O O Si Si O Si O O O Si O O Si Si O O Si O Si O Si O O O O Si Si O O Si O O Si O O Si O O O O O O O Si O O O Si O O O Hf O O O O O Hf O O Hf O O Hf O O O Hf O O O Hf O O O Hf O Hf O O O O O O O O O O O Hf O O Hf Hf Hf O O Hf O O Hf Hf Hf Hf Hf Hf Hf O O O Hf Hf Hf O O O O O O Hf O O O O Y O O Y Y O Y", "tags": "0100100010110011011101001011001101001001100010000001001000010111011011111122122211121122122121122121112221121222221121222221212221111111211112121111111111", "positions_angstrom": [[7.891, 5.193, 6.451], [9.291, 1.825, 10.581], [6.822, 0.282, 8.181], [1.609, 0.13, 8.132], [1.944, 1.552, 10.38], [0.536, 1.276, 6.01], [8.693, 3.921, 7.115], [8.406, 7.182, 8.152], [4.083, 1.382, 12.126], [0.491, 7.145, 8.045], [8.954, 4.636, 10.205], [7.814, 1.827, 9.972], [2.058, 3.404, 5.501], [9.74, 7.282, 9.091], [9.846, 5.954, 10.035], [7.025, 8.891, 10.059], [4.563, 2.6, 8.39], [4.148, 9.156, 11.052], [3.236, 5.142, 11.627], [7.456, 4.679, 10.85], [5.439, 8.671, 7.884], [9.633, 8.21, 11.913], [3.94, 5.146, 5.363], [1.858, 6.798, 5.772], [2.987, 5.441, 10.036], [4.308, 0.776, 6.061], [6.107, 5.581, 10.932], [0.142, 8.756, 13.028], [6.03, 9.64, 9.035], [7.02, 7.79, 5.978], [2.953, 9.575, 12.075], [1.894, 1.287, 13.286], [7.302, 1.797, 8.447], [9.82, 8.42, 10.286], [4.41, 7.724, 5.617], [0.564, 7.515, 6.448], [6.808, 8.444, 11.603], [9.622, 7.086, 5.821], [4.414, 2.258, 5.312], [3.179, 2.31, 11.139], [9.448, 0.956, 11.876], [1.221, 1.483, 8.934], [6.127, 2.892, 8.488], [3.434, 6.524, 6.098], [4.884, 4.995, 11.809], [3.928, 3.719, 7.435], [5.436, 10.142, 5.704], [4.317, 1.161, 7.653], [8.194, 6.815, 6.572], [3.628, 3.622, 5.846], [8.135, 2.38, 7.163], [2.599, 6.306, 12.501], [0.884, 2.815, 6.43], [3.536, 6.479, 7.708], [10.153, 1.416, 9.275], [1.424, 10.497, 6.51], [8.848, 4.271, 8.676], [2.868, 0.084, 5.773], [5.616, 8.594, 6.268], [9.671, 3.411, 11.043], [0.703, 9.109, 6.191], [6.709, 6.858, 11.712], [2.63, 3.648, 11.89], [4.777, 10.183, 9.937], [10.112, 3.799, 6.342], [4.087, 2.752, 9.894], [3.943, 6.484, 9.262], [1.507, 2.741, 7.947], [5.506, 6.004, 9.475], [8.153, 8.89, 12.425], [3.191, 0.394, 13.106], [3.785, 7.866, 10.141], [7.227, 5.792, 14.701], [2.291, 7.886, 16.303], [10.535, 1.775, 20.872], [8.788, 11.159, 20.585], [8.347, 7.818, 16.417], [7.036, 10.837, 22.396], [8.786, 8.435, 20.393], [8.783, 3.185, 20.385], [0.554, 4.948, 15.879], [5.419, 1.802, 16.755], [10.568, 7.912, 18.56], [5.285, 9.689, 21.974], [7.134, 7.181, 18.714], [10.413, 4.436, 18.842], [1.784, 9.691, 21.977], [1.784, 5.912, 20.587], [1.589, 5.5, 17.522], [5.284, 11.16, 20.582], [8.784, 4.436, 21.971], [7.086, 2.068, 18.793], [8.786, 5.91, 20.585], [2.379, 5.548, 15.098], [8.678, 8.57, 18.251], [3.536, 3.144, 22.341], [3.54, 8.395, 22.35], [9.377, 6.652, 12.283], [7.035, 7.024, 20.876], [3.844, 4.404, 17.681], [8.956, 5.599, 13.834], [5.391, 8.986, 12.122], [5.283, 5.912, 20.586], [7.032, 8.396, 22.344], [7.034, 3.144, 22.339], [3.91, 9.641, 17.873], [8.712, 2.287, 16.747], [5.281, 8.436, 20.39], [9.081, 5.062, 16.687], [5.283, 3.185, 20.385], [10.531, 3.143, 22.344], [1.784, 11.16, 20.584], [3.534, 1.775, 20.87], [1.782, 8.438, 20.395], [10.362, 6.61, 14.806], [7.271, 6.099, 16.64], [8.786, 9.688, 21.976], [7.232, 11.333, 16.94], [3.534, 10.837, 22.397], [1.781, 3.188, 20.387], [5.283, 4.436, 21.971], [10.536, 10.835, 22.4], [10.532, 8.393, 22.353], [1.934, 8.646, 18.106], [10.534, 7.026, 20.879], [1.678, 3.627, 18.404], [1.783, 4.438, 21.973], [7.037, 1.773, 20.869], [3.534, 7.026, 20.878], [8.715, 3.612, 18.278], [1.184, 2.958, 16.473], [3.483, 7.226, 18.7], [6.78, 9.71, 18.109], [3.368, 6.123, 16.746], [5.32, 8.319, 18.282], [5.259, 3.116, 18.279], [7.034, 5.584, 22.399], [10.18, 11.112, 14.947], [9.147, 10.249, 17.296], [6.809, 4.498, 17.886], [3.44, 2.084, 18.695], [10.534, 5.584, 22.401], [10.507, 1.198, 16.858], [3.533, 5.584, 22.401], [7.256, 10.498, 15.21], [3.69, 10.39, 14.539], [10.068, 4.016, 14.205], [10.505, 2.022, 13.366], [10.625, 1.967, 18.75], [1.51, 10.426, 17.263], [8.917, 9.359, 14.78], [1.816, 7.534, 13.996], [5.307, 6.962, 16.718], [3.496, 11.232, 16.541]]}, "run_times": ["melt and quench of 2 cells with the learned potential PET-MAD, 64 runs (154 atoms): 2,004 to 4,438 s each on 4 vCPUs (AMD EPYC, Intel Xeon).", "r²SCAN relaxation, 128 runs (154 atoms): 98 to 738 s each on 16 vCPUs (AMD EPYC, Intel Xeon).", "HSE06 single point, 4 runs (154 atoms): 364 to 607 s each on 16 vCPUs (AMD EPYC)."]}